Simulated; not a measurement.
{"formula": "C30H22F10N2O4", "space_group": "P-1", "property": "refractive index and optical absorption", "method": {"name": "r²SCAN+rVV10 by independent particles, moved to HSE06's gap, without excitons, local fields, phonons or spin–orbit coupling", "program": "dft", "known_error": "In our tests on three crystals of molecules or rare-gas atoms the refractive index was 6 to 9% too high, partly because their relaxed cells are denser than the measured ones."}, "notes": ["Local fields, which are strong in a molecule or a molecular ion, would lower the index most along its bonds, and can halve the birefringence, though they hardly changed a carbonate's.", "The onsets rest on HSE06's gap, which is too narrow in such crystals, and leave out excitons, which lower a real edge and so take back much of that error, or reverse it. In our two tests, that gap lay 0.3 and 0.4 eV above the measured edge of absorption.", "Coordinates of k are in the reciprocal axes of the conventional cell.", "The remaining notes are on the crystal's structure and ground state.", "In a crystal of molecules, the gap in r²SCAN+rVV10 was typically 35 to 45% narrower than by G₀W₀ in our tests."], "values": {"refractive_index_at_long_wavelengths": 1.74, "electronic_permittivity": 3.01, "refractive_index_at_589_nm": 1.79, "refractive_index_at_589_nm_by_polarisation": {"at 23° from a": 1.47, "at 37° from c": 1.87, "at 46° from b": 2.0}, "birefringence_at_long_wavelengths": 0.436, "birefringence_at_589_nm": 0.524, "abbe_number": 15, "onset_of_direct_absorption_at_1_per_μm_eV": 3.56, "onset_above_band_gap_eV": 0.01, "onset_of_direct_absorption_at_10_per_μm_eV": 3.57, "direct_absorption_at_589_nm_per_μm": 0, "efficiency_of_an_ideal_solar_cell_0.5_μm_thick_by_direct_absorption_percent": 1.0}, "structure": {"cell": {"a": 6.904, "b": 7.102, "c": 13.941, "alpha": 92.09, "beta": 105.03, "gamma": 90.39}, "sites": [["C", "2i", 0.0243, 0.0131, 0.0566], ["C", "2i", 0.1574, 0.1549, 0.2694], ["C", "2i", 0.1723, 0.2559, 0.1877], ["C", "2i", 0.2116, 0.4882, 0.7586], ["C", "2i", 0.1996, 0.1327, 0.4525], ["C", "2i", 0.2167, 0.24, 0.3643], ["C", "2i", 0.2372, 0.6123, 0.6884], ["C", "2i", 0.247, 0.4411, 0.2], ["C", "2i", 0.2575, 0.5405, 0.8594], ["C", "2i", 0.2908, 0.4244, 0.3759], ["C", "2i", 0.3076, 0.5262, 0.2945], ["C", "2i", 0.3115, 0.7929, 0.7176], ["C", "2i", 0.3327, 0.7226, 0.8873], ["C", "2i", 0.3595, 0.8476, 0.8175], ["C", "2i", 0.3917, 0.723, 0.3098], ["H", "2i", 0.0963, 0.0133, 0.259], ["H", "2i", 0.0972, 0.0118, 0.4304], ["H", "2i", 0.1306, 0.2666, 0.0364], ["H", "2i", 0.1566, 0.3086, 0.8987], ["H", "2i", 0.1467, 0.2223, 0.5054], ["H", "2i", 0.2571, 0.5182, 0.1355], ["H", "2i", 0.3298, 0.8037, 0.3628], ["H", "2i", 0.3336, 0.4921, 0.4496], ["H", "2i", 0.3606, 0.7967, 0.2406], ["H", "2i", 0.3457, 0.0797, 0.4922], ["H", "2i", 0.4458, 0.2766, 0.6593], ["O", "2i", 0.0156, 0.11, 0.891], ["O", "2i", 0.2265, 0.4266, 0.9287], ["N", "2i", 0.1116, 0.1805, 0.0897], ["F", "2i", 0.1364, 0.3148, 0.7292], ["F", "2i", 0.1885, 0.5586, 0.5923], ["F", "2i", 0.3337, 0.9133, 0.6498], ["F", "2i", 0.3724, 0.7806, 0.9829], ["F", "2i", 0.4303, 1.0212, 0.8467]], "relaxed_in": "r²SCAN+rVV10", "starting_structure": "a measured one from the Crystallography Open Database"}, "ground_state": {"method": "r²SCAN+rVV10", "program": "dft", "energy_above_hull_meV_per_atom": 320, "magnetic_order": "none"}, "notes_on_the_results": {"notes": ["Every transition is moved up by 0.78 eV, which makes the least direct gap 3.56 eV, as in HSE06. That is also its band gap, to within 0.02 eV.", "The transition across r²SCAN+rVV10's least direct gap, at the zone-boundary point k = (0.5, 0, 0), is weak: its Kane energy 2|p|²/m is 0.59 eV, as a mean over polarisations. That is summed over the 2 transitions within about 0.03 eV of the lowest. The first transition at that point whose mean Kane energy is 1 eV or more lies 1.85 eV higher. But absorption is strong just above that gap, so the transition across the least direct gap doesn't describe the edge.", "Some polarisation reaches 1 per μm at 3.56 eV, and at 3.66 eV all of them do, a spread of 0.10 eV. The first polarisation lies at 45° from b and the last at 31° from a, 88° apart.", "Up to 11 eV, the mean ε₂, smoothed by 0.1 eV, has peaks of 2.7 at 3.7 eV, 7.4 at 5.7 eV, 0.68 at 7.7 eV and 1.1 at 10.2 eV.", "The remaining notes are on the crystal's structure and ground state.", "Its volume ends 7% smaller than in the measured structure from which it began. The calculation leaves out thermal and zero-point expansion."]}, "run_times": {"this_property": ["HSE06 single point with band energies (68 atoms, 18 k-points, bands at 8 k-points): 97 s on 32 vCPUs (Intel Xeon).", "r²SCAN+rVV10 single point with independent-particle optics (68 atoms, 32 k-points, 16-point k-mesh for the optics, 285 bands, k·p interpolation between the k-points): 36 s on 16 vCPUs (AMD EPYC).", "r²SCAN+rVV10 single point with independent-particle optics (68 atoms, 32 k-points, 1 k-point for the optics, 95 empty bands): 37 s on 16 vCPUs (AMD EPYC).", "Together these used 71 vCPU-minutes."]}}